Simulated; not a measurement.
{"formula": "MgHf2O5", "space_group": "Cmcm", "property": "point defect", "of": {"defect": "Nb on Hf's site"}, "method": {"name": "r²SCAN supercell at one k-point, searched from several starting structures in PBEsol, relaxed in VASP, given its energies by single points in our DFT code, corrected for its size, and set against HSE06's band edges", "program": "VASP 6.6.1 for the supercells' structures, with our DFT code for their energies, our DFT code for the band edges and the permittivity, and pydefect 0.10.1 for the correction", "known_error": "Twenty donors' levels were 0.15 eV from measured ones on average, but the seven deeper than 0.1 eV were 0.4 off and the worst 1.4; formation energies were 0.5 eV off for Schottky and Frenkel pairs, nearly all in halides, and a like calculation of neutral oxygen vacancies was 0.8 eV off. All those tests but the oxygen vacancies' had VASP's energies for the supercells, and not our DFT code's. The cells weren't relaxed again in our DFT code, which would usually change the energies only slightly. A capture's relaxation and emission peak are more sensitive to that."}, "notes": ["Charges from +1 to −3 were calculated, in a supercell of 80 atoms whose images lie 10.3 Å apart. There, at one mean-value k-point, away from Γ, VASP relaxed 21 defect structures with PBEsol, and then, with r²SCAN, the best at each charge that the defect held. A relaxation stops, often at its first step in the second functional, once it is predicted to gain under 4 meV more in the first or 8 meV in the second, and that gain is counted. One that runs out of steps may have up to 50 meV left. The size correction (after Kumagai and Oba) uses a static permittivity of 11.0 to 13.0 by axis.", "The remaining notes are on the crystal's structure and ground state.", "The gap in r²SCAN is typically 20 to 30% too narrow, by our tests."], "caution": "Some of these results are doubtful; see the notes after them.", "values": {"host_band_gap_eV": 6.45, "stable_charges": [1, 0, -1, -2, -3], "transition_levels": [{"charges": "+1/0", "above_valence_band_eV": 4.31, "below_conduction_band_eV": 2.14}, {"charges": "0/-1", "above_valence_band_eV": 5.33, "below_conduction_band_eV": 1.12}, {"charges": "-1/-2", "above_valence_band_eV": 6.22, "below_conduction_band_eV": 0.23}, {"charges": "-2/-3", "above_valence_band_eV": 6.45, "below_conduction_band_eV": 0.0}], "formation_energy_with_fermi_level_at_valence_band_top_eV": {"+1": -3.71, "0": 0.6, "-1": 5.94, "-2": 12.16, "-3": 18.61}, "formation_energy_with_fermi_level_in_mid_gap_eV": -0.48, "growth_for_these_energies": {"favours_the_defect": "most", "chemical_potentials_from_elements_at_0_K_eV": {"Nb": -0.71, "Hf": -3.48}, "in_equilibrium_with": ["the phases into which the crystal would decompose, in its place", "solid HfO₂ from the Materials Project", "solid MgO from the Materials Project", "solid MgNb₂O₄ from our own calculations", "solid Mg₄Nb₂O₉ from the Materials Project"]}, "unpaired_electrons": {"+1": 0, "0": 1, "-1": 2, "-2": null, "-3": 0}, "capture_of_a_carrier": {"charge_before": 0, "captures": "hole", "zero_phonon_line_eV": 4.31, "relaxation_energy_eV": 1.1, "mean_phonon_energy_meV": 78, "huang_rhys_factor": 14.2, "classical_barrier_to_nonradiative_capture_eV": 2.35, "emission_peak_if_radiative_eV": 3.21, "emission_width_at_300_K_eV": 0.72}}, "structure": {"cell": {"a": 3.953, "b": 10.297, "c": 10.407}, "sites": [["Mg", "4c", 0, 0.1854, 0.25], ["Hf", "8f", 0, 0.1369, 0.5684], ["O", "4c", 0, 0.7717, 0.25], ["O", "8f", 0, 0.0491, 0.1136], ["O", "8f", 0, 0.3063, 0.0672]], "relaxed_in": "r²SCAN", "starting_structure": "a guess, made by putting other elements into another crystal's structure, and relaxing or resizing it with learned potentials"}, "ground_state": {"method": "r²SCAN", "program": "our DFT code", "energy_above_hull_meV_per_atom": 42, "magnetic_order": "none"}, "notes_on_the_results": {"notes": ["Aligned by the mean electrostatic potential, HSE06's valence-band top lies 0.73 eV below r²SCAN's, and its conduction-band bottom 0.25 eV above r²SCAN's, whose gap is 5.47 eV with the supercell's settings. These values leave out spin–orbit coupling, which hardly changes the ground state's gap. Unless it is said below, a deep level stays put while those edges move, so its depth changes by that edge's shift.", "The formation energies and levels are from single points in our DFT code with r²SCAN, at the same k-point, on the structures that VASP relaxed: the perfect cell's and the defect's at charges of +1, 0, −1, −2 and −3. The elements' energies are our DFT code's too, as the chemical potentials are. The structures, the spins, the orbitals that decide which states count and the relaxation that follows a capture are VASP's. So are r²SCAN's own gap and band edges above, and the energy by which the perfect crystal traps a carrier, which therefore compares only roughly with the energies here.", "At a charge of +1, it has 6 O at 1.88 to 2.20 Å, where Hf had 6 O at 1.97 to 2.24 Å. At a charge of 0, with one unpaired electron and 89% of the atoms' spin on one Nb, it has 6 O at 1.91 to 2.25 Å, where Hf had 6 O at 1.97 to 2.24 Å. At a charge of −1, with two unpaired electrons and 90% of the atoms' spin on one Nb, it has 6 O at 2.03 to 2.39 Å, where Hf had 6 O at 1.97 to 2.24 Å. At a charge of −2, with three unpaired electrons and 83% of the atoms' spin on one Nb, it has 6 O at 2.12 to 2.45 Å, where Hf had 6 O at 1.97 to 2.24 Å. At a charge of −3, it has 6 O at 2.08 to 2.40 Å, where Hf had 6 O at 1.97 to 2.24 Å, and lies 0.5 Å off the site, and one O atom has moved 0.7 Å away from the defect's site.", "These energies put the crystal 42 meV per atom above its competing phases of other formulas, so it is taken as level with them, which narrows the chemical potentials' range or fixes them.", "At a charge of 0 the defect can capture a hole from the valence-band top, which frees 4.31 eV. The atoms then move, by 1.6 amu^½ Å in mass-weighted distance, and give 1.10 eV to phonons, so the emission peaks at 3.21 eV. Of that relaxation, 0.39 eV is the correction for the cell's size, mostly for the ions' polarisation beyond it. The motion and its forces are only those within the cell. By the forces that set off that motion, the phonons' mean energy is 78 meV, and so the Huang–Rhys factor is 14. That makes the band 0.69 eV wide at half its height in the cold, and 0.72 eV at 300 K. The two states' parabolas cross 2.3 eV up, which is the classical barrier to capture without light. Any error in HSE06's gap passes into these energies. Stiff modes rule the phonons' mean energy, so the Huang–Rhys factor is a lower bound. This isn't the light of a transition within Nb's own d or f shells, which wasn't calculated. The hole is taken from its band's edge, though by this method it first traps itself in this crystal, by 0.79 eV, which would lower the zero-phonon line by as much. In our tests in GaN, this method's emission peaks were 0.15 to 0.9 eV too low.", "Where Nb has a partly filled d or f shell, its levels are less sure, since r²SCAN misplaces such a shell. The spin isn't settled, since with one unpaired electron the charge of −2 lies only about 0.14 eV higher than with three. That near the conduction-band bottom, and at so high a charge, (−1/−2) and (−2/−3) may not lie in the gap at all, given the error of the correction for the cell's size.", "O₂ is taken as no richer than at 1000 K and 1 bar, and all else is at 0 K. With the Fermi level less than 3.71 eV above the valence-band top, or less than 0.51 eV below the conduction-band bottom, its energy is below zero, so it would form until it had pushed the Fermi level back.", "The level (−1/−2) lies inside r²SCAN's own conduction band, and would leave the gap if it moved with that edge to HSE06's. The level (−2/−3) lies inside r²SCAN's own conduction band, and would leave the gap if it moved with that edge to HSE06's. By this method, the last electron at a charge of −2 and −3 is bound hardly more deeply, if at all, than one that traps itself in the perfect crystal, which gains 0.32 eV with its self-interaction avoided. So it may belong or pass to the host, and those charges may not be stable. The charge −2 is stable by only 0.11 eV, which is within this method's error, so it may not be stable at all. Each charge's spin was chosen at a k-point that splits degenerate levels, and in PBEsol unless another came close there, so a higher one may be the true one. Only the nearest neighbours are listed, so longer bonds may be left out. HSE06 often makes so wide a gap too narrow, by a few tenths of an eV or, in the widest, by over 2 eV, so levels may lie further from one edge or both than is given, and one just inside the true gap may be missed. The edges' error also passes into the formation energies of charged states, and of those with a shallow or localised carrier."]}, "run_times": {"this_property": ["Our DFT code, r²SCAN single point, 7 runs: from 11 s (16 atoms, 48 k-points) to 3.5 min (80 atoms, 1 k-point, spin-polarised, charged cell) on 4 vCPUs, summing to 13 min.", "Our DFT code, HSE06 single point with band energies (16 atoms, 24 k-points, bands at 2 k-points): 48 s on 16 vCPUs (AMD EPYC).", "Our DFT code, r²SCAN single point with band energies (16 atoms, 96 k-points, bands at 4 k-points): 11 s on 4 vCPUs (AMD EPYC).", "Our DFT code, r²SCAN DFPT Γ-point phonons, permittivity and Born charges with their ground state (16 atoms, 48 k-points, further k-points of its own for the field's response): 34 s on 16 vCPUs (AMD EPYC).", "pydefect, finite-size charge corrections, 25 runs: 2 to 3 s each on 4 vCPUs (AMD EPYC), summing to 71 s.", "Its runs, timed or not, include those on the perfect crystal, and any on an element, but not those behind its hull of competing phases."]}}